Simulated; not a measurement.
{"formula": "HoMnO3", "space_group": "P6_3cm", "property": "the elastic constants, and the bulk, shear and Young's moduli", "method": {"name": "small strains, starting from the crystal as relaxed in rVV10", "program": "VASP 6.6.1", "run_in": "rVV10", "as_run": ["VASP strained the relaxed crystal, in rVV10."], "in_general": "The cell is strained slightly along each independent direction, its atoms are relaxed, and the elastic constants are read from the stresses, in the ground state's own method and magnetic order. The moduli are Hill's means for a dense polycrystal at 0 K. They say how a perfect crystal gives at first, and nothing of when it yields or breaks. Our DFT code, VASP or ABINIT gives the forces and stresses, and our own scripts fit the constants to them. Outside our DFT code they also relax the atoms, and they correct VASP's stress for its cutoff.", "caveats": ["Our PAW files hold the 4f electrons of Ho in the core, as those of a trivalent ion, so its 4f moments and levels are left out unless a method treats that shell by name."]}, "notes": ["VASP strained the relaxed crystal, in rVV10."], "structure": {"cell": {"a": 6.138, "c": 11.566}, "sites": [["Ho", "2a", 0, 0, 0], ["Ho", "4b", "1/3", "2/3", 0.0461], ["Mn", "6c", 0.3339, 0, 0.2767], ["O", "2a", 0, 0, 0.2995], ["O", "4b", "1/3", "2/3", 0.2574], ["O", "6c", 0.3046, 0, 0.1137], ["O", "6c", 0.3615, 0, 0.4393]], "relaxed_in": "rVV10", "starting_structure": "a measured one from the Crystallography Open Database"}, "values": {"bulk_modulus_in_GPa": 159, "shear_modulus_in_GPa": 72, "Young's_modulus_in_GPa": 187}, "notes_on_the_results": {"notes": ["Elastic constants in GPa (atoms relaxed under strains of about 1%, x along a and y in the plane of a and b, averaged over magnetic domains): C₁₁ = 217, C₁₂ = 106, C₁₃ = 125, C₃₃ = 316, C₄₄ = 90.9.", "A polycrystal, by Hill's mean: bulk modulus 159 GPa, shear modulus 71.7 GPa, Young's modulus 187 GPa, Poisson's ratio 0.30."]}, "run_times": {"this_calculation": ["The learned potential PET-OMat, finite-difference Hessian to precondition DFT's relaxation, 9 runs (30 atoms): 20 to 28 s each on 4 vCPUs (AMD EPYC), summing to 3.6 min.", "VASP, rVV10 relaxation in a fixed cell for the elastic constants, 9 runs (30 atoms, 144 k-points, spin-polarised): from 22 min (2 steps) to 2.5 h (5 steps) on 32 vCPUs, summing to 12 h.", "Together these used 383 vCPU-hours."]}}